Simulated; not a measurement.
{"formula": "TiSn7O16", "space_group": "Immm", "property": "point defect", "of": {"defect": "Al on Ti's site"}, "method": {"name": "DD-RSH-CAM supercell at one k-point, with the atoms held where r²SCAN left them after a search in PBEsol, and corrected for its size", "program": "VASP 6.6.1, with our DFT code for the band gap and the permittivities, and pydefect 0.10.1 for the correction", "known_error": "Four deep acceptors' levels were 0.4 to 1.2 eV deeper than measured."}, "notes": ["Charges from +1 to −1 were calculated, in a supercell of 96 atoms whose images lie 9.5 Å apart. There, at one mean-value k-point, away from Γ, VASP relaxed six defect structures with PBEsol, and then, with r²SCAN, the best at each charge that the defect held. A relaxation stops, often at its first step in the second functional, once it is predicted to gain under 4 meV more in the first or 8 meV in the second, and that gain is counted. One that runs out of steps may have up to 50 meV left. The size correction (after Kumagai and Oba) uses a static permittivity of 13.3 to 18.1 by axis.", "VASP then ran DD-RSH-CAM on three of the defect's structures and on the perfect cell, with the atoms held. Those are the states that were stable in r²SCAN or might become so, and the hybrid hasn't tested any other charge. The valence-band top is the perfect cell's highest level, moved by r²SCAN's step from its k-point to the true top, and the gap of 4.6 eV is DD-RSH-CAM's by our DFT code. These values leave out spin–orbit coupling, which hardly changes the ground state's gap. DD-RSH-CAM's share of exact exchange falls from 100% at short range to 23% at long range, which is the inverse of the crystal's electronic permittivity, and is half way between at 0.3 Å. Where a band edge is made of d levels whose shell isn't full, DD-RSH-CAM's gap can be far too wide: by 1 to 3 eV in the monoxides from MnO to NiO (Liu et al., 2020, J. Phys.: Condens. Matter 32, 015502). In our tests it is 0.7 eV too wide in TiO₂, whose shell is empty, and in LiCoO₂, whose cobalt has no moment, it is 6.5 eV where HSE06 gives 4.2.", "Only the nearest neighbours are listed, so longer bonds may be left out.", "The remaining notes are on the crystal's structure and ground state.", "The gap in r²SCAN is typically 20 to 30% too narrow, by our tests."], "caution": "Some of these results are doubtful; see the notes after them.", "structure": {"cell": {"a": 6.7, "b": 6.708, "c": 12.692}, "sites": [["Ti", "2a", 0, 0, 0], ["Sn", "2c", 0.5, 0.5, 0], ["Sn", "4i", 0, 0, 0.2474], ["Sn", "4j", 0.5, 0, 0.1236], ["Sn", "4j", 0.5, 0, 0.3757], ["O", "4e", 0.2988, 0, 0], ["O", "4f", 0.1955, 0.5, 0], ["O", "8l", 0, 0.1904, 0.1189], ["O", "8l", 0, 0.1944, 0.374], ["O", "8m", 0.3058, 0, 0.2499]], "relaxed_in": "r²SCAN", "starting_structure": "an ordered model of a disordered alloy, made by putting other elements into a structure from the Materials Project or the Crystallography Open Database and relaxing it with the learned potential PET-OMat"}, "values": {"host_band_gap_eV": 4.57, "stable_charges": [0, -1], "further_charges_may_be_stable": true, "transition_levels": [{"charges": "0/-1", "above_valence_band_eV": 1.83, "below_conduction_band_eV": 2.74}]}, "ground_state": {"method": "r²SCAN", "program": "our DFT code", "energy_above_hull_meV_per_atom": 15, "magnetic_order": "none"}, "notes_on_the_results": {"notes": ["As the Fermi level rises through the gap, the defect's charge goes from 0 to −1. (0/−1) lies 1.83 eV above the valence-band top and 2.74 eV below the conduction-band bottom. No positive state was found to be stable in the gap (but no starting structure put a second hole into the first one's distortion).", "Counting from the valence-band top, the study from r²SCAN's energies, in HSE06's gap of 3.4 eV, has (0/−1) at 0.94 eV. That puts (0/−1) 2.45 eV below HSE06's conduction-band bottom. That study's energy at a charge of 0 isn't plain r²SCAN's, whose self-interaction tends to spread a carrier. The trapped hole's energy is taken from its orbital, as calculated in the same structure without that carrier.", "At a charge of −1, it has 6 O at 1.95 to 1.98 Å, where Ti had 6 O at 1.98 to 2.00 Å. At a charge of 0, with one unpaired electron and 83% of the atoms' spin on one O, it has 6 O at 1.87 to 2.06 Å, where Ti had 6 O at 1.98 to 2.00 Å.", "At a charge of 0, DD-RSH-CAM leaves a force of 0.8 eV/Å, net of any in the perfect cell, on an atom, so that state might gain up to some tenths of an eV by relaxing. With self-interaction taken out, the study in r²SCAN traps a hole 0.94 eV from the valence-band top, at a charge of 0. Methods can differ by half an eV or more on such a carrier, even on one structure."]}, "run_times": {"this_property": ["Our DFT code, r²SCAN DFPT permittivity and Born charges with their ground state (24 atoms, 72 k-points, further k-points of its own for the field's response): 33 s on 16 vCPUs (AMD EPYC).", "Our DFT code, RPA@r²SCAN dielectric matrix at one q-point with its ground state (24 atoms, 4 k-points, 1,190 empty bands, 150 eV screening cutoff): 45 s on 16 vCPUs (AMD EPYC).", "Our DFT code, DD-RSH-CAM single point (24 atoms, 32 k-points): 82 s on 16 vCPUs (AMD EPYC).", "Our DFT code, r²SCAN single point (24 atoms, 32 k-points): 19 s on 4 vCPUs (Intel Xeon).", "Our DFT code, HSE06 single point (24 atoms, 32 k-points): 62 s on 16 vCPUs (AMD EPYC).", "Our DFT code, r²SCAN single point with band energies (24 atoms, 75 k-points, bands at 4 k-points): 23 s on 4 vCPUs (Intel Xeon).", "Our DFT code, r²SCAN DFPT Γ-point phonons, permittivity and Born charges with their ground state (24 atoms, 72 k-points, further k-points of its own for the field's response): 95 s on 16 vCPUs (AMD EPYC).", "pydefect, finite-size charge corrections, 15 runs: 2 to 5 s each on 4 vCPUs (AMD EPYC), summing to 47 s.", "Its runs, timed or not, include those on the perfect crystal, and the semilocal search for the defect's structures."]}}